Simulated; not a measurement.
{"subject": "Diffusion of one N adatom on bare ZrN(100)", "series": ["Adatoms on bare ZrN(100), in which the adatom changes", "N adatoms on bare faces of compounds and semiconductors, in which the substrate changes"], "substrate": "The cell has Zr₃₆N₃₆ and one adatom, in 9.71 × 9.71 Å at 90°, and is 22.4 Å high. The slab was cut from the bulk crystal, with 4 atomic layers. The lowest 2 are held at the bulk's places. Its lattice constants are r²SCAN+rVV10's. The clean slab was relaxed in each semilocal method, also from one random shake, which found nothing lower by over 0.02 eV.", "method": {"r²SCAN+rVV10": "Plane-wave PAW in the DFT code, with a cutoff of 510 eV (the middle of a smooth one), 3 × 3 k-points centred on Γ, Gaussian smearing of 0.15 eV extrapolated to zero, and a dipole correction. Sites and saddles were run without spin, unless a test of each found a lower magnetic state. Each site and saddle is converged to 0.03 eV/Å on DFT's own forces, and each saddle's DFT curvature along its path is negative or nearly zero, unless a doubt says otherwise. Forces had an SCF tolerance of 1e-6 eV an atom, which is looser than the default. Each energy had the default, and the program's search for lower electronic states.", "rev-vdW-DF2": "Converged in the same way in the same cell, with a cutoff of 510 eV. Its points began at r²SCAN+rVV10's, and it had no search of its own for other sites or paths.", "RPBE": "Converged in the same way in the same cell, with a cutoff of 510 eV. Its points began at r²SCAN+rVV10's, and it had no search of its own for other sites or paths.", "search": "The learned potential PET-MAD-S v1.6.0 and then PET-OMat-S v1.0.0, corrected to this case's 12 r²SCAN+rVV10 points, proposed the structures. From 6 unlike places it found 3 sites and traced 3 paths between sites. Exchange with the surface's atoms isn't covered. Every energy here is DFT's, but which sites a saddle joins, and the stability of each point in other directions, rest on that corrected potential.", "left_out": "The energies have no zero-point or thermal part, and no spin–orbit coupling. The cell is neutral, and the surface has no defects but those named."}, "known_errors": ["Against 87 measured barriers on flat faces, mostly of metals, r²SCAN+rVV10's median error is 26% (0.08 eV), more often too high than too low, which misses our mark of 20%. Between cases that share an adatom or a substrate and differ by over 0.1 eV, it has the right order in 169 of 186 pairs, with a mean error of 47% of the mean difference. The measurements have errors too, and those of different laboratories sometimes differ severalfold. Only 9 of them aren't on metals (Ge(001), Si(001), TiO2(110), graphene), and there the median error is 31% (0.09 eV), or 26% in PBEsol.", "Against 26 measured adsorption energies of metal atoms, nearly all on metals, r²SCAN+rVV10's median error is 26% (0.53 eV; always guessing the measured median gives 15%), and it binds too strongly in 21. That misses our mark of 10%.", "A harder search from other starts, begun on another potential, was made for 19 random cases of this sort (4 slower ones, on the less symmetric faces above all, had not ended, and may do worse). It changed 1 of 18 barriers by over 0.03 eV (+0.12 eV), and 3 more had a value in only one of the searches. Rearranged structures are only met by chance, and it met one over 0.1 eV below the usual search's lowest in 4 of those cases. In one its lowest site was 0.1 eV (3%) lower.", "Thicker or wider slabs of this sort weren't tried with an adatom."], "meanings": "An adsorption energy is from the clean slab and the free atom, and is negative where the atom binds. A barrier for hopping is the highest saddle on the lowest route that was found from the adatom's lowest site to a copy of it, less that site's energy. A structure counts as rearranged, and not as a site, if an atom of the slab has left its place, or if the adatom lies over 2 Å below where it would touch the slab from above (by covalent radii).", "doubts": ["Some of these results are doubtful; see the notes after them."], "energies_eV": {"barrier for hopping, in the easiest direction": {"r²SCAN+rVV10": 0.678, "rev-vdW-DF2": 0.46, "RPBE": 0.581}, "adsorption energy": {"r²SCAN+rVV10": -4.439, "rev-vdW-DF2": -4.476, "RPBE": -4.163}}, "agreement_between_methods": ["The barrier for hopping spans 0.218 eV among these 3 methods, or 38% of their mean size.", "The adsorption energy spans 0.313 eV among these 3 methods, or 7% of their mean size.", "They agree on the sign of each energy that more than one of them gives."], "rates_per_second": {"about": "At 25, 100, 250 and 400 °C, for crossing one copy of that saddle from the site that its barrier counts from, by transition-state theory with no tunnelling or recrossing. The prefactors haven't been checked against measurements, and an error of 0.1 eV in a barrier changes a rate 49-fold at 25 °C and 5.6-fold at 400 °C.", "hopping, in the easiest direction": {"prefactor": "6.2e12, 7.8e12, 1.1e13, 1.4e13 (assumed to be kT/h, so these rates may be tenfold off or more)", "r²SCAN+rVV10": "2.2e1, 5.4e3, 3.2e6, 1.2e8", "rev-vdW-DF2": "1.0e5, 4.8e6, 4.0e8, 5.0e9", "RPBE": "9.4e2, 1.1e5, 2.8e7, 6.3e8", "fastest_over_slowest": "4.8e3, 8.8e2, 1.3e2, 43"}}, "routes_in_r²SCAN+rVV10": {"barrier for hopping, in the easiest direction": "Routes of this height span the whole plane. On the corrected potential one of them has 4 moves, of 1.1, 0.7, 0.7 and 1.1 Å, and advances by (3.2, 0.0) Å."}, "sites_and_saddles_in_r²SCAN+rVV10": {"lowest site": {"nearest_neighbours_A": "2 Zr at 2.00", "height_over_the_clean_slab's_outermost_atom_A": 1.57, "most_displaced_atom_of_the_slab": "Zr, by 0.40 Å", "adatom's_Bader_charge_e": -1.42, "adatom's_Hirshfeld_moment_muB": 0.0, "change_in_the_work_function_eV": 0.83, "atoms_around_the_adatom_A": "N 0.00 0.00 0.00; Zr 0.00 1.48 -1.34; Zr 0.00 -1.48 -1.34; N 1.81 0.00 -1.80; N -1.81 0.00 -1.79; N 1.61 3.22 -1.56; N 1.61 -3.22 -1.56; N -1.61 3.22 -1.56; N -1.61 -3.22 -1.56; Zr 3.26 1.64 -1.74; Zr 3.26 -1.64 -1.74; Zr -3.26 1.64 -1.74; Zr -3.26 -1.64 -1.74; N 0.00 1.62 -3.83; N 0.00 -1.62 -3.83"}, "saddle of the hop": {"energy_over_the_lowest_site_eV": 0.678, "nearest_neighbours_A": "1 N at 1.90, 2 Zr at 2.07", "height_over_the_clean_slab's_outermost_atom_A": 1.31, "most_displaced_atom_of_the_slab": "N, by 0.22 Å", "adatom's_Bader_charge_e": -1.13, "adatom's_Hirshfeld_moment_muB": 0.0, "change_in_the_work_function_eV": 0.52, "adatom's_rough_share_of_the_motion_along_the_path": 0.42, "atoms_around_the_adatom_A": "N 0.00 0.00 0.00; N 1.29 0.00 -1.39; Zr -0.48 -1.56 -1.28; Zr -0.48 1.56 -1.28; N -2.27 0.00 -1.45; Zr 2.78 -1.63 -1.46; Zr 2.78 1.63 -1.46; N 1.11 -3.23 -1.32; N 1.11 3.23 -1.32; Zr 1.10 0.00 -3.62; N -0.50 1.62 -3.58; N -0.50 -1.62 -3.58; N -2.10 -3.23 -1.31; N -2.10 3.23 -1.31"}}, "clean_surface": {"work_function_eV": {"r²SCAN+rVV10": 2.27, "rev-vdW-DF2": 2.72, "RPBE": 2.16}, "top_layer's_d_band_centre_from_the_Fermi_level_eV": {"r²SCAN+rVV10": {"Zr": 1.39}}}, "free_atom": {"moment_muB": {"r²SCAN+rVV10": 3.0, "rev-vdW-DF2": 3.0, "RPBE": 3.0}}, "notes_on_the_results": {"doubts": ["For the lowest site, saddle of the hop and clean slab, the program warned in r²SCAN+rVV10 that some electron density remains in the middle of the vacuum.", "For the lowest site, saddle of the hop and clean slab, the program warned in rev-vdW-DF2 that some electron density remains in the middle of the vacuum.", "For the lowest site, saddle of the hop and clean slab, the program warned in RPBE that some electron density remains in the middle of the vacuum."]}, "run_times": ["r²SCAN+rVV10 relaxation of a clean slab (72 atoms): 314 s on 16 vCPUs (AMD EPYC).", "search for sites and paths on the learned potential PET-MAD-S v1.6.0 (73 atoms): 67 s on 8 vCPUs (AMD EPYC).", "r²SCAN+rVV10 single points that steer the search in the DFT code, 2 runs (73 atoms): 48 to 153 s each on 16 vCPUs (AMD EPYC, Intel Xeon 6975P-C).", "search for sites and paths on the learned potential PET-OMat-S v1.0.0, corrected to the DFT points so far, 2 runs (73 atoms): 106 to 129 s each on 8 vCPUs (AMD EPYC).", "r²SCAN+rVV10 points that settle a minimum, and its search for lower states, in the DFT code (73 atoms): 686 s on 16 vCPUs (Intel Xeon).", "r²SCAN+rVV10 points that settle a saddle, and its search for lower states, in the DFT code (73 atoms): 743 s on 16 vCPUs (Intel Xeon).", "r²SCAN+rVV10 single point of a clean slab, with the search for lower states, in the DFT code (72 atoms): 300 s on 16 vCPUs (AMD EPYC).", "r²SCAN+rVV10 states of a free atom in the DFT code (1 atoms): 41 s on 8 vCPUs (AMD EPYC).", "rev-vdW-DF2 relaxation of a clean slab, 2 runs (72 atoms): 18 to 188 s each on 16 vCPUs (AMD EPYC).", "rev-vdW-DF2 single point of a clean slab, with the search for lower states, in the DFT code (72 atoms): 168 s on 16 vCPUs (AMD EPYC).", "rev-vdW-DF2 states of a free atom in the DFT code (1 atoms): 34 s on 8 vCPUs (AMD EPYC).", "rev-vdW-DF2 points that settle a minimum, and its search for lower states, in the DFT code (73 atoms): 228 s on 16 vCPUs (AMD EPYC).", "rev-vdW-DF2 points that settle a saddle, and its search for lower states, in the DFT code (73 atoms): 180 s on 16 vCPUs (AMD EPYC).", "RPBE relaxation of a clean slab, 2 runs (72 atoms): 15 to 161 s each on 16 vCPUs (AMD EPYC).", "RPBE single point of a clean slab, with the search for lower states, in the DFT code (72 atoms): 232 s on 16 vCPUs (AMD EPYC).", "RPBE states of a free atom in the DFT code (1 atoms): 16 s on 8 vCPUs (AMD EPYC).", "RPBE points that settle a minimum, and its search for lower states, in the DFT code (73 atoms): 275 s on 16 vCPUs (Intel Xeon).", "RPBE points that settle a saddle, and its search for lower states, in the DFT code (73 atoms): 204 s on 16 vCPUs (AMD EPYC)."]}